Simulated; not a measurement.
{"fragment": "Cp", "formula": "C5H5", "covered_by": "O*, 6 in the cell, or 5.8 a nm²", "abbreviations": {"Cp": "cyclopentadienyl, C5H5"}, "face": "Ir(111)", "about": "Part of a network of reactions for the thermal atomic layer deposition of Ir on itself. The slab was cut from the crystal at rev-vdW-DF2's lattice (a = 3.859 Å), and is 11.1 Å thick, with its lowest 67% of atoms held. In rev-vdW-DF2's tests of this slab with Cl, CO and an adatom, a finer k-mesh than the energies' moved an energy of adsorption by up to 0.02 eV (1.0%), a wider cell (where the site was the same) by 0.05 eV (2.3%), and more held layers by 0.06 eV (2.9%), where the percentages are of those energies' mean size.", "method": "Plane-wave PAW DFT in our DFT code. rev-vdW-DF2 made the structures and vibrations, from starts that learned potentials proposed, and r²SCAN+rVV10, optB88-vdW and RPBE are single points on those structures. optB88-vdW is close kin to rev-vdW-DF2, so their agreement shows little. RPBE has no dispersion, so it binds large fragments too weakly, to the slab and to each other. A star marks what is adsorbed. Energies are electronic, with no zero-point energy unless they say so. PET-MAD ran with D3 dispersion. The slab is Ir96, with its lowest 64 atoms held, in a cell of 1.03 nm² by 27.5 Å, with a dipole correction. Its k-mesh is 2×2 shifted for structures and 3×3 shifted for energies, which are extrapolated from a Gaussian smearing of 0.2 eV. Each energy had a search for lower electronic states. rev-vdW-DF2's also tested for a magnet, and the other methods have spin only where it found one. In a bond or a structure the slab's atoms are marked (s) and the layer's (l), and z is from the slab's highest atom under the layer alone. Atoms count as bonded within 1.22 times the sum of their covalent radii plus 0.1 Å, and hollows of different stacking aren't told apart. Wavenumbers are with the slab held still, so by the reduced mass the stretch of a bond to one of its atoms is too low, by up to about half where that atom is much the lighter. The layer is held still too, so the stretch of a heavy atom's bond to one of its light atoms can be several times too low. The layer's copies are spectators, and whatever the equation names is added to them. Every structure has that same count, which stay whole on the slab but are arranged anew, and its energy is taken against the layer alone, as its own search arranged it, which needn't be the lowest way. What is added can squeeze the spectators into the rest of a small cell, which can cost more than on a wide face at this coverage. Only a metal atom that is added, bare or in a complex, may bond to spectators, and not if one of its ligands is their like. Any other bond to one counts as another species, and so as another step. Whether such a layer would form, or last at a process's temperature, isn't tested here.", "the_layer_alone_in_rev-vdW-DF2": {"copies_by_their_bonds": {"O to 3 Ir": 6}}, "known_errors": ["Against 9 binding energies of H, O and small molecules on Ru, Rh and Ir, derived from measurements, the mean absolute error was 0.33 eV (29% of the mean size) in rev-vdW-DF2, 0.49 (43%) in r²SCAN+rVV10, 0.33 (29%) in optB88-vdW and 0.29 (25%) in RPBE. In rev-vdW-DF2, all of them were too strong. RPBE's error is mostly that of NH₃ and two alkanes, which it binds too weakly or not at all. In rev-vdW-DF2, 7 differences between them of over 0.2 eV (0.61 on average) were 25% off, and 100% had the right sign. So rev-vdW-DF2 missed our pass mark (0.2 eV and 25%, with differences under 50% off and 85% right in sign). Trends between faces are barely tested. No measured case had a halogen, a precursor or a large ligand, or was on Mo or a compound.", "That check is of clean faces. Among spectators only two values were checked, water's binding among O on Ru and CO's barrier to burning among O on Rh (with 0.44 of a layer, against the measured 0.5), and the mean absolute error was 0.18 eV (20% of the mean size) in rev-vdW-DF2, 0.33 (37%) in r²SCAN+rVV10, 0.18 (21%) in optB88-vdW and 0.27 (30%) in RPBE. These are too few for a pass.", "A lower arrangement may exist. A fragment that is no step's reactant has seldom had such a start.", "Of 161 random states and tops on covered faces, a search twice as long from another seed found one lower by over 0.1 eV for 29 (18%), by 1.12 eV at most, and only a higher one for 25. It found one for 1 of the 2 that had none.", "In 14 random cases with no spin in the narrower cells, VASP's r²SCAN+rVV10 gave the saddles' heights over their two ends within 0.008 eV of this program's on average (1.0% of their mean size), and 0.04 eV at worst."], "search": "The learned potential PET-MAD relaxed 56 starts, and then 32 changes to the lowest. Some were set aside, as it broke up (1 start). Another learned potential relaxed the lowest again. DFT relaxed 5 of the proposed structures.", "reaction": "5 CH4(g) → (Cp)* + 7.5 H2(g)", "its_energy_eV": {"covered": {"rev-vdW-DF2": 3.96, "r²SCAN+rVV10": 4.34, "optB88-vdW": 4.09, "RPBE": 6.13, "range": "2.17 eV, 47% of their mean size (0.38 eV without RPBE)", "signs": "agree"}, "clean": {"rev-vdW-DF2": 3.66, "r²SCAN+rVV10": 4.05, "optB88-vdW": 3.8, "RPBE": 5.62}}, "rise_from_the_clean_face_eV": {"rev-vdW-DF2": 0.29, "r²SCAN+rVV10": 0.29, "optB88-vdW": 0.29, "RPBE": 0.52, "range": "0.23 eV, 66% of their mean size (0.00 eV without RPBE)", "signs": "agree"}, "in_rev-vdW-DF2": {"bonded": "C to 1 Ir (×5)", "bonded_on_the_clean_face": "C to 1 Ir (×5)", "bonds_to_the_slab_Å": {"C1–Ir(s)": [2.21], "C3–Ir(s)": [2.28], "C5–Ir(s)": [2.15], "C7–Ir(s)": [2.27], "C9–Ir(s)": [2.21]}, "own_bonds_Å": {"C1–C3": 1.43, "C3–C5": 1.49, "C5–C7": 1.49, "C1–C9": 1.49, "C7–C9": 1.43}, "bader_charge_e": 0.05, "bader_charges_e": {"C1": -0.08, "C3": -0.08, "C5": -0.09, "C7": -0.08, "C9": -0.08}, "work_function_eV": {"the_layer_alone": 6.13, "with_it": 5.09}, "wavenumbers_cm-1": "141 159 178 328 368 388 585 623 763 767 851 856 862 916 930 941 960 971 1041 1057 1228 1249 1298 1341 1377 3039 3097 3102 3109 3113", "to_the_nearest_spectators_Å": ["H8–O(l) 2.26", "H4–O(l) 2.27", "H10–O(l) 2.42"], "structure_Å": "C1 0.00 0.00 2.12; H2 0.42 0.92 2.54; C3 -1.39 -0.31 2.08; H4 -2.18 0.36 2.43; C5 -1.58 -1.78 1.98; H6 -2.37 -2.25 2.58; C7 -0.20 -2.35 2.08; H8 0.00 -3.36 2.43; C9 0.75 -1.28 2.12; H10 1.76 -1.37 2.54; Ir(s) -0.63 0.33 0.03; Ir(s) -2.01 -2.03 -0.10; Ir(s) 0.72 -2.01 0.04; O(l) 0.74 -5.12 1.23; O(l) -3.32 1.91 1.22; O(l) 3.53 -0.41 1.21"}, "run_times": ["a search for a fragment's layers with the learned potential PET-MAD (114 atoms): 1,346 s on 16 vCPUs (AMD EPYC).", "anneals by molecular dynamics, and relaxations with a learned potential, and not DFT (102 atoms): 136 s on one shared H100.", "relaxations with a learned potential, and not DFT, 2 runs (102 to 112 atoms): 1 to 2 s each on one shared H100.", "rev-vdW-DF2 relaxation of a slab in our DFT code, 9 runs (102 to 112 atoms): 75 to 458 s each on 16 vCPUs (AMD EPYC, Intel Xeon).", "rev-vdW-DF2 single point on a slab in our DFT code, with a search for lower electronic states, 3 runs (102 to 112 atoms): 43 to 741 s each on 16 vCPUs (AMD EPYC, Intel Xeon).", "a search for a fragment's poses with the learned potential PET-MAD (106 atoms): 569 s on 16 vCPUs (AMD EPYC).", "a search for a fragment's poses among spectators with the learned potential PET-MAD (112 atoms): 413 s on 16 vCPUs (Intel Xeon).", "r²SCAN+rVV10 single point on a slab in our DFT code, with a search for lower electronic states, 2 runs (102 to 112 atoms): 228 to 396 s each on 16 vCPUs (AMD EPYC, Intel Xeon).", "optB88-vdW single point on a slab in our DFT code, with a search for lower electronic states, 2 runs (102 to 112 atoms): 60 to 79 s each on 16 vCPUs (AMD EPYC).", "RPBE single point on a slab in our DFT code, with a search for lower electronic states, 2 runs (102 to 112 atoms): 61 to 90 s each on 16 vCPUs (AMD EPYC).", "rev-vdW-DF2 force constants of an adsorbate by finite differences in our DFT code, 2 runs (112 atoms): 867 to 944 s each on 16 vCPUs (AMD EPYC)."]}